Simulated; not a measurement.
{"material": "amorphous Y₃₇Hf₃₃Zr₃₀ oxide", "nominal_atomic_percent": {"Hf": 11.72, "O": 64.48, "Y": 13.14, "Zr": 10.66}, "how_its_cells_were_made": "The learned potential PET-MAD-S 1.6 cooled 6 melts of about 101 atoms (starting temperature 4300 to 4500 K) at 95 to 290 K/ps, with its pressure corrected to DFT's, to 45% of their starting temperature, and then to 300 K in a few ps. VASP, in r²SCAN+rVV10 without spin, then relaxed each glass's atoms and volume at 0 K. Springs kept the hot anions from pairing. So fast a quench leaves more disorder than a real glass has, and the composition may really crystallise or unmix.", "cell": "Number 2 of 6. One cell's values scatter about the glass's.", "atoms_in_the_cell": {"Hf": 12, "O": 64, "Y": 12, "Zr": 11}, "structure": {"method": "A learned potential's quench, last relaxed in r²SCAN+rVV10 by our DFT code.", "cubic_cell_side_angstrom": 10.94, "positions_angstrom": {"Hf": [[3.96, 0.22, 9.55], [10.63, 6.88, 6.73], [6.81, 1.24, 7.79], [4.38, 10.46, 2.7], [4.45, 9.56, 6.12], [10.15, 10.26, 6.25], [1.41, 0.6, 3.39], [9.45, 0.59, 1.29], [1.96, 2.82, 1.24], [2.84, 5.94, 1.37], [6.81, 5.98, 0.43], [4.67, 8.35, 0.02]], "O": [[7.28, 2.29, 9.54], [0.72, 5.65, 10.8], [0.05, 10.44, 1.91], [1.24, 2.83, 10.29], [10.15, 7.88, 0.89], [0.43, 10.33, 4.65], [5.57, 1.18, 2.6], [0.58, 8.74, 6.59], [0.65, 8.74, 10.02], [9.74, 5.65, 5.46], [8.4, 10.87, 7.74], [8.51, 1.22, 2.95], [9.16, 2.66, 0.84], [9.27, 5.03, 3.01], [3.54, 4.03, 0.97], [2.78, 7.8, 0.55], [6.69, 6.0, 2.4], [3.34, 4.41, 5.97], [3.46, 10.84, 4.67], [9.89, 0.2, 10.25], [2.82, 4.8, 8.86], [6.11, 8.51, 6.88], [5.04, 2.69, 7.67], [7.49, 5.21, 6.51], [1.11, 6.72, 8.28], [3.85, 9.09, 9.36], [0.26, 2.01, 2.3], [9.13, 8.36, 6.22], [9.98, 3.03, 8.92], [1.24, 7.27, 2.55], [4.71, 6.18, 0.14], [5.07, 8.55, 2.03], [8.87, 7.99, 8.85], [6.04, 10.93, 9.28], [6.9, 5.03, 9.47], [8.56, 10.79, 5.11], [3.24, 8.1, 6.98], [6.6, 7.83, 10.32], [0.75, 4.07, 7.05], [5.75, 5.47, 4.66], [5.01, 5.7, 7.62], [5.08, 2.78, 4.8], [1.4, 4.51, 2.37], [1.4, 6.41, 5.6], [8.86, 5.64, 0.15], [6.42, 3.85, 0.75], [3.98, 5.94, 2.9], [7.44, 3.53, 3.81], [7.74, 10.72, 0.73], [4.56, 10.48, 0.55], [3.47, 10.89, 7.47], [10.2, 3.03, 4.87], [9.85, 5.59, 8.35], [4.36, 2.01, 10.33], [3.88, 8.12, 4.64], [1.94, 0.21, 9.81], [5.82, 9.68, 4.21], [1.89, 2.13, 4.66], [7.41, 7.57, 4.3], [0.38, 0.38, 7.51], [2.87, 1.3, 2.08], [7.48, 2.59, 6.44], [5.88, 0.24, 6.26], [2.38, 9.73, 2.64]], "Y": [[1.77, 8.37, 4.5], [6.18, 1.38, 0.48], [4.75, 4.07, 9.71], [6.87, 1.36, 4.44], [1.88, 9.25, 8.31], [1.27, 4.21, 4.88], [7.0, 6.76, 8.06], [10.59, 5.95, 1.76], [5.35, 4.04, 2.83], [9.37, 3.8, 6.77], [7.98, 9.83, 9.68], [3.55, 1.77, 6.0]], "Zr": [[9.38, 3.01, 3.09], [5.41, 7.37, 3.61], [5.64, 4.16, 6.29], [7.88, 5.59, 4.4], [1.05, 8.86, 1.13], [10.33, 7.16, 9.89], [7.41, 9.23, 5.5], [0.83, 4.52, 9.01], [8.47, 3.7, 10.2], [2.98, 6.03, 7.17], [0.26, 1.22, 9.28]]}}, "density": {"method": "The volume that VASP's r²SCAN+rVV10 gave after the learned potential's quench.", "known_error": "It was 4% from the measured density (root mean square) in 45 oxide glasses and dense films.", "g_per_cm3": 6.64}, "thermal_conductivity": {"method": "Calculated by the harmonic theory of Allen and Feldman, in r²SCAN+rVV10 without spin, by our plane-wave PAW DFT code. That relaxed the cell's atoms again at its volume, to 0.003 eV/Å, and found its force constants by perturbation theory, at 500 eV and Γ. They were interpolated to 4×4×4 wavevectors, with the long-ranged forces of the Born charges. A mode's diffusivity sums its couplings to the others by the heat flux, and we gave that sum's delta function a Gaussian's standard deviation of 1.1 meV, which is four spacings of the lower half of the modes. The modes have Bose–Einstein statistics, and the structure is frozen at every temperature. Anharmonicity, the long free paths of sound waves, any electrons' heat and a film's interfaces are left out.", "known_error": "It usually reads low, and it failed its check on films. For about 55 bulk oxide glasses at room temperature, it gave a median 0.8 of the measured value, and 0.65 to 1.1 for eight in ten. About a quarter of those were measured as diffusivities, which we multiplied by our own heat capacities. For 19 oxide and nitride films the median was 0.8 too, but that range was 0.5 to 1.6, and it predicted the changes between one laboratory's films no better than assuming none. In–Zn and In–Ga–Zn oxides read 0.45 to 0.75, and no oxide of Hf or Zr could be checked. Other temperatures are nearly unchecked, and the cold values can be much lower still, as Si₃N₄'s was at 100 K.", "at_300_k_w_per_m_k": 0.885, "along_x_y_and_z_at_300_k_w_per_m_k": [0.871, 0.907, 0.876], "by_temperature_w_per_m_k": {"100 K": 0.44, "150 K": 0.614, "200 K": 0.738, "250 K": 0.824, "300 K": 0.885, "400 K": 0.959, "500 K": 0.999, "600 K": 1.02}}, "dielectric_response": {"method": "Perturbation theory in r²SCAN+rVV10 by our DFT code, on a shifted 2×2×2 mesh, with the ions' part from the harmonic modes at Γ. One soft mode can dominate that part in a cell.", "known_error": "These weren't themselves checked against measurements. In 356 oxide cells both constants were a median 2% above those of a method in VASP, whose static constant erred by about 25% against measured oxides. That one was 1.6 to 1.8 times too high for five of nine films with much La or Zr, and only 0.4 to 0.6 of the four highest measured constants, those of Nb₂O₅, SrTa₂O₆, LaLuO₃ and a bismuth borate.", "electronic_dielectric_constant": 4.25, "static_dielectric_constant": 21.3, "mean_born_charges_e": {"Hf": 4.91, "O": -2.49, "Y": 3.88, "Zr": 4.89}}, "notes_on_the_results": {"remarks": ["1 of the 6 melts showed Bragg peaks at first, and ended amorphous only when cooled again, faster."]}, "run_times": ["r²SCAN+rVV10 relaxation, perturbation theory with a field and Allen–Feldman sums in our DFT code (99 atoms): 636 s on 16 vCPUs (AMD EPYC)."]}